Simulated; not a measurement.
{"formula": "BeI2", "space_group": "Ibam", "property": "refractive index and optical absorption", "method": {"name": "r²SCAN+rVV10 by independent particles, moved to HSE06's gap, without excitons, local fields, phonons or spin–orbit coupling", "program": "dft", "known_error": "In our tests on 54 crystals with direct gaps over 1.2 eV, it missed the refractive index measured below the gap by 3% on average, while Abbe numbers were about a quarter too high, and absorption near the edge was often only half the measured."}, "notes": ["Local fields would lower the index and the absorption most for light polarised perpendicular to its chains. If p, d or f levels of I form a band edge, spin–orbit coupling mixes them, which can brighten a weak or forbidden transition, though not one that parity forbids, and can shrink the spread between polarisations.", "The onsets rest on HSE06's gap, which is too narrow in such halides, and leave out excitons, which lower a real edge and so take back part of that error. In our tests on five, that gap lay from 1.5 eV under the measured edge of absorption to 0.3 above it.", "The remaining notes are on the crystal's structure and ground state.", "A real form can lie above another if it is made at high pressure or temperature. DFT can also misrank two forms, as r²SCAN puts rutile above anatase, and hcp Co above bcc.", "The gap of a halide in r²SCAN+rVV10 is typically 25 to 35% too narrow, by our tests.", "With spin–orbit coupling a gap in r²SCAN+rVV10 is usually too narrow, so it needn't be nearer the real one than the gap without."], "caution": "Some of these results are doubtful; see the notes after them.", "values": {"refractive_index_at_long_wavelengths": 1.99, "electronic_permittivity": 3.95, "refractive_index_at_589_nm": 2.04, "refractive_index_at_589_nm_by_polarisation": {"along a": 2.01, "along b": 2.02, "along c": 2.09}, "birefringence_at_long_wavelengths": 0.072, "birefringence_at_589_nm": 0.079, "abbe_number": 28, "onset_of_direct_absorption_at_1_per_μm_eV": 5.17, "onset_above_band_gap_eV": 0.39, "onset_of_direct_absorption_at_10_per_μm_eV": 5.69, "direct_absorption_at_589_nm_per_μm": 0, "efficiency_of_an_ideal_solar_cell_0.5_μm_thick_by_direct_absorption_percent": 0.0}, "measured": ["Measured: refractive index 1.954 (orthorhombic, at 589 nm, middle principal value).", "Measured: refractive index 1.988 (orthorhombic, at 589 nm, greatest principal value).", "Measured: refractive index 1.952 (orthorhombic, at 589 nm, least principal value)."], "structure": {"cell": {"a": 5.985, "b": 11.329, "c": 6.01}, "sites": [["Be", "4a", 0, 0, 0.25], ["I", "8j", 0.224, 0.1186, 0]], "relaxed_in": "r²SCAN+rVV10", "starting_structure": "a measured one from the Crystallography Open Database"}, "ground_state": {"method": "r²SCAN+rVV10", "program": "dft", "energy_above_hull_meV_per_atom": 13, "magnetic_order": "none"}, "notes_on_the_results": {"notes": ["Every transition is moved up by 0.54 eV, which makes the least direct gap 4.98 eV, as in HSE06. The band gap in HSE06 is 4.78 eV, and without phonons nothing is absorbed between the two.", "The transition across r²SCAN+rVV10's least direct gap, at Γ, is forbidden or nearly so: its Kane energy 2|p|²/m is under 0.01 eV. The first transition at that point whose mean Kane energy is 1 eV or more lies 0.57 eV higher.", "Some polarisation reaches 1 per μm at 5.15 eV, and at 5.25 eV all of them do, a spread of 0.10 eV. By axis, it is first reached at 5.23 eV along a, 5.15 eV along b and 5.25 eV along c.", "Up to 12 eV, the mean ε₂, smoothed, has a peak of 11 at 7.6 eV.", "Spin–orbit coupling, which is left out, narrows the least direct gap by 0.38 eV, and may move the onsets by as much.", "The remaining notes are on the crystal's structure and ground state.", "The crystal lies 13 meV per atom above another structure of this formula, a measured one (COD 1526855) in space group I4_1/acd."]}, "run_times": {"this_property": ["HSE06 single point with band energies (6 atoms, 32 k-points, bands at 7 k-points): 15 s on 16 vCPUs (AMD EPYC).", "r²SCAN+rVV10 single point with independent-particle optics, 2 runs (6 atoms, 75 k-points): 15 s (1 k-point for the optics, 17 empty bands) and 62 s (36 empty bands) on 4 vCPUs (AMD EPYC).", "Together these used 9.1 vCPU-minutes."]}}